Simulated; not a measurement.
{"formula": "Ac(OH)S", "space_group": "P3m1", "property": "effective masses", "method": {"name": "r²SCAN without spin–orbit coupling or phonons, as the bare bands' conductivity masses, averaged over each edge's carriers at 300 K", "program": "The DFT code and BoltzTraP2 26.3.1", "known_error": "In our tests against HSE06 with spin–orbit coupling, r²SCAN's mean masses were 8% off for the electrons of 12 semiconductors and 13% off for the holes of nine, which were mostly too light."}, "notes": ["A carrier's mass is the harmonic mean over directions.", "The distance to the next band is the least at one k-point, among the states within 0.1 eV of the edge.", "Spin–orbit coupling on its heavy atoms can change the masses markedly.", "Spin–orbit coupling splits a degenerate valence top, and can make the holes' density-of-states mass lighter.", "The remaining notes are on the crystal's structure and ground state.", "The gap in r²SCAN is typically 20 to 30% too narrow, by our tests."], "values": {"electron_mass_mₑ": 0.44, "electron_masses_by_direction_mₑ": {"in the ab plane": 0.42, "along c": 0.49}, "electron_density_of_states_mass_mₑ": 0.43, "effective_density_of_conduction_states_at_300_K_per_cm3": 7e+18, "conduction_bottom_at": "Γ", "distance_to_the_next_conduction_band_eV": 2.19, "hole_mass_mₑ": 1.1, "hole_masses_by_direction_mₑ": {"in the ab plane": 1.1, "along c": 1.1}, "hole_density_of_states_mass_mₑ": 1.9, "effective_density_of_valence_states_at_300_K_per_cm3": 6.7e+19, "valence_top_at": "Γ", "distance_to_the_next_valence_band_eV": 0.0}, "structure": {"cell": {"a": 4.331, "c": 4.327}, "sites": [["Ac", "1a", 0, 0, 0], ["O", "1b", "1/3", "2/3", 0.0776], ["H", "1b", "1/3", "2/3", 0.3026], ["S", "1c", "2/3", "1/3", 0.5424]], "relaxed_in": "r²SCAN", "starting_structure": "a calculated one from the Alexandria database"}, "ground_state": {"method": "r²SCAN", "program": "dft", "energy_above_hull_meV_per_atom": 0, "magnetic_order": "none"}, "notes_on_the_results": {"notes": ["Two bands meet at the valence top, to within 5 meV."]}, "run_times": {"this_property": ["r²SCAN single point with band energies, 6 runs (4 atoms, 144 k-points): from 6 s (bands at 53 k-points) to 16 s (bands at 320 k-points) on 4 vCPUs (Intel Xeon), summing to 66 s.", "BoltzTraP2, band interpolation and Boltzmann transport (4 atoms, 4 bands, 373 irreducible k-points): 36 s on 4 vCPUs (AMD EPYC).", "Together these used 6.8 vCPU-minutes."]}}